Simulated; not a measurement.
{"formula": "CaMo5O8", "space_group": "P2_1/c", "property": "Bader charges", "method": {"name": "r²SCAN+U (U = 2.7 eV on Mo), with Bader's analysis of the density", "program": "our DFT code", "known_error": "In our tests on over 100 crystals, our DFT code's and VASP's mean charges of an element differed by 0.01 e in the median, and by about 0.3 e at most, in perchlorates, where our DFT code's match a calculation with all the electrons."}, "notes": ["Sites are numbered by element in the order of the structure's list, and are given only where an element's atoms differ by 0.05 e or more.", "A Bader charge is not an oxidation state: in a salt it's usually smaller, and in an alloy it also counts how the atoms share the space.", "Our own script averages the atoms' charges, and gives any maximum of the density on a bond between two like atoms of a non-metal or metalloid to those atoms.", "The remaining notes are on the crystal's structure and ground state.", "In r²SCAN+U, our DFT code puts Mo₂O₃, of which our lists have no measured sample, 0.2 eV per Mo below a mixture of Mo and MoO₂, with the metal at its fitted energy. VASP, whose U acts on other orbitals, puts it 0.1 eV above. So the energy of a reaction in which trivalent Mo changes its valence is unsure by a few tenths of an eV per Mo, which can bear on the energy above the hull.", "The gap in r²SCAN+U may be too narrow, but a U on Mo or W can also open a gap in a crystal that is really a metal.", "r²SCAN+U can choose the wrong magnetic order, or give one to a crystal that really has none."], "caution": "The crystal's structure or ground state is in some doubt; see the notes after the results.", "structure": {"cell": {"a": 7.969, "b": 9.184, "c": 10.298, "beta": 110.03}, "sites": [["Ca", "4e", 0.2265, 0.0234, 0.4899], ["Mo", "4e", 0.1206, 0.6372, 0.4868], ["Mo", "4e", 0.0974, 0.119, 0.8049], ["Mo", "4e", 0.3021, 0.6409, 0.294], ["Mo", "4e", 0.3059, 0.1223, 0.1207], ["Mo", "4e", 0.5113, 0.6321, 0.5881], ["O", "4e", 0.0946, 0.5114, 0.157], ["O", "4e", 0.0925, 0.2598, 0.4788], ["O", "4e", 0.1221, 0.7133, 0.8374], ["O", "4e", 0.0852, 0.0019, 0.1433], ["O", "4e", 0.2745, 0.2398, 0.2867], ["O", "4e", 0.3182, 0.7391, 0.1166], ["O", "4e", 0.4764, -0.0005, 0.7465], ["O", "4e", 0.4765, 0.2363, 0.5743]], "relaxed_in": "r²SCAN+U (U = 2.7 eV on Mo)", "starting_structure": "a calculated one from the Open Quantum Materials Database"}, "values": {"mean_charges_e": {"Ca": 1.68, "Mo": 1.65, "O": -1.24}, "charges_of_unlike_sites_e": {"Mo1": 1.62, "Mo2": 2.0, "Mo3": 1.62, "Mo4": 1.64, "Mo5": 1.37, "O1": -1.23, "O2": -1.27, "O3": -1.24, "O4": -1.27, "O5": -1.22, "O6": -1.23, "O7": -1.23, "O8": -1.24}, "mean_basin_volumes_Å3": {"Ca": 13.7, "Mo": 12.5, "O": 12.6}}, "ground_state": {"method": "r²SCAN+U", "program": "our DFT code", "energy_above_hull_meV_per_atom": 228, "magnetic_order": "antiferromagnetic"}, "notes_on_the_results": {"notes": ["The remaining notes are on the crystal's structure and ground state.", "Another structure of this formula, one from the Materials Project in space group P2_1/c too but with its atoms arranged differently, lies 5 meV per atom below the crystal.", "The lowest calculated mixture of competing phases rests on the fitted energy of Mo, with which that metal's compounds are usually off by 0.1 eV for each of its atoms, and seldom by over 0.3. Alloys and other metal-rich compounds of Mo are left out in r²SCAN+U, and one of them might lower the mixture.", "A U works against bonds between atoms of Mo or W, and favours moments in their place. In this crystal, atoms of Mo or W have moments, and their polyhedra share edges or faces. Not all such neighbours really bond. But if these do, their moments, their couplings and the gap may be false, and a form with shorter bonds may be more stable. An oxide may also seem much more stable than it is: of 36 with such moments, the U lowered the energy above the hull in 28, and by over 100 meV per atom in 11."]}, "run_times": {"this_property": ["Our DFT code, r²SCAN+U single point with Bader charges (56 atoms, 60 k-points, spin-polarised): 5.1 min on 16 vCPUs (AMD EPYC)."]}}